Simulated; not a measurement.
{"formula": "LiGaO2", "space_group": "Pna2_1", "property": "the elastic constants, and the bulk, shear and Young's moduli", "method": {"name": "small strains, starting from the crystal as relaxed in LAK", "program": "VASP 6.6.1", "run_in": "LAK", "as_run": ["VASP strained the relaxed crystal, in LAK."], "in_general": "The cell is strained slightly along each independent direction, its atoms are relaxed, and the elastic constants are read from the stresses, in the ground state's own method and magnetic order. The moduli are Hill's means for a dense polycrystal at 0 K. They say how a perfect crystal gives at first, and nothing of when it yields or breaks. Our DFT code, VASP or ABINIT gives the forces and stresses, and our own scripts fit the constants to them. Outside our DFT code they also relax the atoms, and they correct VASP's stress for its cutoff."}, "notes": ["VASP strained the relaxed crystal, in LAK."], "caution": "Some of these results are doubtful; see the notes after them.", "structure": {"cell": {"a": 5.441, "b": 6.38, "c": 5.049}, "sites": [["Li", "4a", 0.082, 0.1248, 0], ["Ga", "4a", 0.0853, 0.6257, -0.0037], ["O", "4a", 0.0706, 0.6133, 0.6263], ["O", "4a", 0.0891, 0.137, 0.6063]], "relaxed_in": "LAK", "starting_structure": "a measured one from the Crystallography Open Database"}, "values": {"bulk_modulus_in_GPa": null, "shear_modulus_in_GPa": null, "Young's_modulus_in_GPa": null}, "notes_on_the_results": {"notes": ["Stiffness: no reliable result. Two cells with opposite strains lie on average 0.04 meV per atom lower than they would if their stress were linear in the strain, so the stresses give no reliable elastic constants. That happens where the atoms are about to shift off their places, and any strain of that kind tips them.", "A linear fit to the stresses all the same gives, in GPa, C₁₁ = 187, C₁₂ = 84.8, C₁₃ = 59.7, C₂₂ = 161, C₂₃ = 58.9, C₃₃ = 167, C₄₄ = 55.4, C₅₅ = 46.0, C₆₆ = 56.1 (atoms relaxed under strains of about 1%, x along a and y in the plane of a and b). Hill's mean of those gives a bulk modulus of 102 GPa and a shear modulus of 51.8 GPa. These numbers may be far off, and don't count as results."]}, "run_times": {"this_calculation": ["The learned potential PET-OMat, finite-difference Hessian to precondition DFT's relaxation, 7 runs (16 atoms): 10 to 11 s each on 4 vCPUs (AMD EPYC), summing to 76 s.", "VASP, LAK relaxation in a fixed cell for the elastic constants, 7 runs (16 atoms, 120 k-points): from 5.0 min (3 steps) to 19 min (9 steps) on 16 vCPUs, summing to 88 min.", "Together these used 23 vCPU-hours."]}}